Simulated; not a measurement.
{"formula": "SrIr6Ge3Si", "space_group": "P-6m2", "property": "optical response and colour of a metal", "method": {"name": "r²SCAN", "program": "dft", "known_error": "In our tests on 21 metals, its reflectance near 633 nm missed the measured one by 4 percentage points in the median, but by 19 to 28 in copper, TiN and AuAl₂, and in an earlier test by 38 in VN."}, "notes": ["The spectrum is that of independent particles, without local fields or spin–orbit coupling. The free electrons' damping isn't calculated, but taken as 0.1 eV. The transitions between bands are smeared by 0.1 eV, and their lifetimes, which would smooth peaks and dips, are left out.", "A reflectance is a flat surface's at normal incidence, and the colour is that of its mirror reflection in daylight. They and ε are means over polarisations. The film is free-standing and has that mean ε, and the sunlight is AM1.5G. The sphere is far smaller than the wavelength, and a value for a range is a mean over photon energy.", "The lowest plasmon is taken as the first energy at which ε₁ rises through zero with an ε₂ under 2, or under 5 if that zero is sharp. The strongest peak of energy loss can lie far higher. Over 8 eV ε₁ often grazes zero, so the plasmon can be many eV wide, and another zero could have counted. Its energy hasn't been tested against measurement."], "values": {"unscreened_plasma_energy_of_free_electrons_eV": 3.45, "polarisation_of_plasmon_and_onset": "none, as they are those of the mean ε", "lowest_plasmon_eV": 20.23, "interband_onset_eV": null, "reflectance_percent": {"450 nm": 46, "550 nm": 51, "633 nm": 52, "650 nm": 52}, "permittivity_at_633_nm": {"ε1": 5.6, "ε2": 22}, "interband_ε2": {"0.5 eV": 47, "0.75 eV": 29, "1 eV": 26, "1.25 eV": 31, "1.5 eV": 22, "2 eV": 21, "3 eV": 16, "5 eV": 10}, "colour_CIELAB": {"L*": 76, "a*": -1, "b*": 4, "C*": 4}, "sunlight_absorbed_by_an_opaque_piece_percent": 47, "daylight_through_a_10_nm_film_percent": 23, "width_of_hyperbolic_range_eV": 0.0, "absorption_of_a_small_sphere_in_water_um2_per_um3": {"400 to 700 nm": 13, "700 to 1350 nm": 4.9}, "mean_interband_ε2_from_800_to_2500_nm": 29}, "structure": {"cell": {"a": 7.158, "c": 3.881}, "sites": [["Sr", "1a", 0, 0, 0], ["Ir", "3j", 0.5302, 0.4698, 0], ["Ir", "3k", 0.2047, 0.7953, 0.5], ["Ge", "3k", 0.8045, 0.1955, 0.5], ["Si", "1c", "1/3", "2/3", 0]], "relaxed_in": "r²SCAN", "starting_structure": "a guess, made by putting other elements into another crystal's structure, and relaxing or resizing it with learned potentials"}, "ground_state": {"method": "r²SCAN", "program": "dft", "energy_above_hull_meV_per_atom": 0, "magnetic_order": "none"}, "notes_on_the_results": {"notes": ["The mean ε₁ first rises through zero at 0.70 eV, but with an ε₂ of 33 that is too damped to count as a plasmon. The lowest zero that is sharp, or has little loss, is the plasmon at 20.23 eV.", "The mean ε₂ of the transitions between bands is already over 1 at 0.3 eV, the lowest energy that is looked at, so no onset is given. A clear window, in which it stays under 1 just above the plasmon, is looked for only where the plasmon lies under 5 eV.", "At 633 nm, depending on the polarisation, it reflects 53% across c and 50% along c, a contrast of 3 points.", "The absorption of a small sphere of it in water has no strong, clear peak between 0.5 and 5 eV, but rises to 43 μm² per μm³ by 5 eV. The sphere's plasmon needs ε₁ near −3.5 and a small ε₂.", "From 5.24 eV to 6.34 eV, ε₁ is negative for one polarisation and positive for another, and that is the widest of several such stretches. But to count as hyperbolic it has to be larger in size than ε₂ in both, and no such range is 0.05 eV wide. Within that stretch it comes nearest at 6.00 eV, where ε is 1.9 + 7.7i across c and −0.87 + 7.9i along c."]}, "run_times": {"this_property": ["r²SCAN single point with independent-particle optics (11 atoms, 396 k-points, 168 bands, k·p interpolation between the k-points): 2.0 min on 4 vCPUs (AMD EPYC)."]}}